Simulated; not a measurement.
{"property": "core-level binding energies and their shifts (XPS)", "surface": "bare Ge(100), with buckled dimers (p(2×2))", "species": "Ti(NMe2)4 (tetrakis(dimethylamido)titanium), adsorbed whole. Its Ti is bonded to 1 Ge of the surface; 2 of its N are each bonded to 1 Ge of the surface.", "structure_from": "r²SCAN+rVV10 in our DFT code relaxed it, after a search with a learned potential. It's the lowest structure found in which the adsorbate stays whole, and its reactions, which may lead lower, weren't searched for. In that functional it lies at -2.26 eV from the clean slab and the free adsorbate.", "series": ["Core levels after adsorption of compounds of Ti on bare Ge(100), with buckled dimers (p(2×2)), changing the ligands", "Core levels after adsorption of the compounds M(NMe2)4 on bare Ge(100), with buckled dimers (p(2×2)), changing the central atom M", "Core levels after adsorption of Ti(NMe2)4 on the bare (100) faces of group IV, changing the crystal", "Core levels after adsorption of Ti(NMe2)4 on Ge(100), changing how the surface is ended"], "slab": "The slab was cut from the bulk crystal, with 7 atomic layers and an H-capped back. The lowest 2 layers and their H are held. Here its cell has 56 Ge, 40 H, Ti, 8 C and 4 N in all, on 1.28 nm², which makes 0.78 of the added species per nm². The p(2×2) buckling stands in for the real face's closely related c(4×2).", "definition": "A binding energy is the energy that takes one electron out of that atom's core shell, with the other electrons relaxed and the nuclei held, as in the main line of an X-ray photoelectron spectrum (XPS). It counts from the clean face's vacuum level, with the substrate's own lines held where they are on the clean face, as spectra are aligned in practice. A measured spectrum counts from the sample's Fermi level, and so lies several eV lower, so it's the distances between the lines here, the substrate's included, that compare with one. A shift is this line less the other, so that a positive one is a higher binding energy. Its initial-state part is the change in the depth of the shell's Kohn–Sham level without a hole, and its final-state part is the rest, which is negative where the hole is better screened. Satellites, multiplets and vibrations are left out.", "method": "Plane-wave PAW DFT in VASP 6.6.1, in r²SCAN, HSE06 and PBEsol, all on that one structure, with a cutoff of 450 eV, real-space projectors, Gaussian smearing of 0.05 eV, a shifted 2×2 mesh, and the Coulomb kernel cut off across the vacuum. The PAW files are Ge_d, H, Ti_sv, C and N_GW. Each energy is the difference of two self-consistent total energies, with and without the hole (ΔSCF). The hole is spherical and has no spin, and the rest of the core is frozen. The runs have no spin. The electron leaves the slab. Our own classical correction turns the thin slab, with a hole in every cell, into a thick solid with one hole. It treats the hole as a charge in a layered dielectric (after Komsa and Pasquarello, Phys. Rev. Lett. 110, 095505, 2013), whose permittivity is the slab's own answer to a field in r²SCAN. With a hole the bands' fillings are held, with few or no empty bands, so VASP's warnings of too few bands and of their order are expected. The energy is minimised until a step gains under 3 meV, or for at most 16 steps (twice, if those still gain over 30), in PBEsol from the ground state's orbitals, and then in each other functional from the last one's. That aims at the state which grows out of the ground state, though where the hole pulls an empty level down, electrons can drift into it. Ge's 3d shell is in the valence, so a hole in its 3p shell stands in for one in 3d. HSE06 took one point of that mesh, plus r²SCAN's change from there to the whole mesh. Charges are Bader's, from critic2, and count the hole's own. They're only a rough guide to a shift, since a hole makes its atom's basin swell, and the border between two atoms of one element moves easily. So a species' gain of Bader electrons overstates what the hole draws from the slab, most of all where its atom is bonded to the surface. A bond here is a distance within about 0.4 Å of the sum of two covalent radii.", "scale": "The calculation gives only differences, so each functional is made to match one measured line of each element, which no shift depends on: Ti 2p3/2 at 453.8 eV from the Fermi level in titanium (as given by the X-Ray Data Booklet), with HSE06 made to match r²SCAN on TiCl4 gas instead; N 1s at 405.52 eV in NH3 gas (as given by Jana and Herbert, 2023); C 1s at 290.84 eV in CH4 gas (as given by Wang and Chong, 2025); Ge 3d5/2 at 36.85 eV in GeH4 gas (our estimate from the unresolved doublet's 36.9 eV in Perry and Jolly, 1973, on a later calibration). ", "known_errors": "Our lab check was on bare and ended faces of Si, Ge, diamond and SiC, small organic molecules on Si and Ge, and bare III–V faces. r²SCAN missed 31 measured shifts between two lines of one element in one sample by 0.12 eV on average, or 25% of their mean size (HSE06 by 0.12 eV and PBEsol by 0.14 eV), and by 0.6 at most, and had the right sign in 24 of the 25 of 0.2 eV or more. It missed 6 distances between lines of unlike elements by 0.17 eV on average, or 0.06% (HSE06 by 0.16 eV and PBEsol by 0.24 eV), and by 0.3 at most. In a change of those from one species or surface to another it missed by 0.23 eV, or 25% of the changes' mean size. That met our own marks. It had no case like this one, with such a species on this sort of substrate, so these values' errors may be larger. A transition metal's own line in a compound is less sure: r²SCAN missed 6 measured shifts of Ti, Cr, Fe and Co between gases by 0.45 eV on average, or 18% (HSE06 by 0.30 eV). The scale of Ti is set in a metallic crystal, and carries over to other materials less well. On such scales r²SCAN's binding energies of gases were off from measurements by -0.1 to +0.1 eV for Sn, -1.2 to -0.3 eV for Ti, -1.1 to -0.3 eV for Cr, +0.3 to +0.4 eV for Fe and +0.2 to +0.9 eV for Co (at most 0.3%), and no other element was tested. A distance between such a line and another element's has that error too, and shifts between like compounds should be surer. On the molecules by which we chose the PAW files, r²SCAN's shifts differed on average from those of all-electron PySCF, whose whole core relaxes, by 0.09 eV for Ti (3%; 3 molecules; 0.10 eV in the final-state part alone), 0.04 eV for N (1%; 8 molecules; 0.02 eV in the final-state part alone), 0.05 eV for C (1%; 10 molecules; 0.03 eV in the final-state part alone) and 0.04 eV for Ge (1%; 5 molecules; 0.10 eV in the final-state part alone). In tests on a few insulators and semiconductors, a line moved by 0.03 eV on average and 0.16 at most with the holes twice as far apart, at the same coverage (21 holes, in PBEsol); by 0.03 eV on average and 0.10 at most with a thicker slab (9 holes, in PBEsol); by 0.01 eV on average and 0.08 at most with a finer k-mesh (15 holes, in PBEsol); by 0.03 eV on average and 0.13 at most with a cutoff of 600 eV and exact projectors (9 holes, in r²SCAN). No shift of a surface species from a free molecule was checked against measurements, and such a one also has the error of the face's vacuum level. The lines are for this coverage, and include the field of the species in the other cells. In three PBEsol tests outside metals, a quarter of the coverage moved a line by 0.14 to 0.37 eV, or 14 to 27% of the species' change to the vacuum level. A line also depends on its structure: bonds 0.02 Å shorter moved one molecule's Hf 4f by 0.22 eV.", "substrate": {"about": "Its own lines are of a hole on one atom near the clean slab's middle, which is only 4 Å under its outermost atoms, moved by their initial-state shifts to the mean of that element's atoms there.", "binding_energy_eV": {"Ge 3d5/2": {"r²SCAN": 33.8, "HSE06": 33.82, "PBEsol": 33.82}}, "standard_deviation_of_those_atoms'_levels_in_r²SCAN_eV": {"Ge": 0.07}, "electronic_permittivity_in_the_slab's_middle_in_r²SCAN": 16.3, "change_of_the_vacuum_level_from_the_clean_face's_in_r²SCAN_eV": -1.49}, "lines": [{"line": "Ti 2p3/2", "atom": "Ti1", "which_is": "Ti in Ti(NMe2)4, bonded to 4 N, and to Ge of the surface", "atoms_like_it_with_itself": 1, "bond_lengths_ang": {"N": [1.9, 1.93, 2.21, 2.25], "surface Ge": [2.82]}, "height_over_the_clean_face's_outermost_heavy_atom_ang": 1.9, "doubt": "Its energy was slow to settle, probably as electrons drifted into a level that the hole pulls down. So every functional's value may include some or all of that transfer, and a measured line may be split, or lie higher. ", "binding_energy_eV": {"r²SCAN": 460.54, "HSE06": 460.44, "PBEsol": 460.25}, "shifts": [{"from": "free Ti(NMe2)4's Ti bonded to 4 N", "eV": {"r²SCAN": -0.03, "HSE06": -0.12, "PBEsol": -0.06}, "initial-state_part_in_r²SCAN_eV": 2.72, "final-state_part_in_r²SCAN_eV": -2.75}], "in_r²SCAN": {"bader_charge_without_and_with_the_hole_e": [1.95, 1.59], "species'_gain_of_bader_electrons_with_the_hole": 0.76, "correction_for_the_hole's_images_already_included_eV": 2.55}}, {"line": "N 1s", "atom": "N2", "which_is": "N in Ti(NMe2)4, bonded to 2 C and Ti, and to Ge of the surface", "atoms_like_it_with_itself": 2, "bond_lengths_ang": {"C": [1.47, 1.48], "Ti": [2.25], "surface Ge": [2.01]}, "height_over_the_clean_face's_outermost_heavy_atom_ang": 1.4, "binding_energy_eV": {"r²SCAN": 403.64, "HSE06": 403.68, "PBEsol": 403.71}, "shifts": [{"from": "free Ti(NMe2)4's N bonded to 2 C and Ti", "eV": {"r²SCAN": 0.8, "HSE06": 0.79, "PBEsol": 0.71}, "initial-state_part_in_r²SCAN_eV": 2.7, "final-state_part_in_r²SCAN_eV": -1.9}], "in_r²SCAN": {"bader_charge_without_and_with_the_hole_e": [-1.27, -1.21], "species'_gain_of_bader_electrons_with_the_hole": 0.34, "range_of_the_like_atoms'_initial-state_shifts_from_this_one_eV": [0.0, 0.12], "correction_for_the_hole's_images_already_included_eV": 2.6}}, {"line": "C 1s", "atom": "C3", "which_is": "C in Ti(NMe2)4, bonded to 3 H and N", "atoms_like_it_with_itself": 8, "bond_lengths_ang": {"H": [1.09, 1.1, 1.1], "N": [1.45]}, "height_over_the_clean_face's_outermost_heavy_atom_ang": 2.8, "binding_energy_eV": {"r²SCAN": 290.73, "HSE06": 290.75, "PBEsol": 290.61}, "shifts": [{"from": "free Ti(NMe2)4's C bonded to 3 H and N (the mean of 8 such atoms, at 290.83 eV in r²SCAN, which lie from 290.77 to 290.88)", "eV": {"r²SCAN": -0.1, "HSE06": -0.11, "PBEsol": -0.19}, "initial-state_part_in_r²SCAN_eV": 1.46, "final-state_part_in_r²SCAN_eV": -1.56}], "in_r²SCAN": {"bader_charge_without_and_with_the_hole_e": [0.38, -0.74], "species'_gain_of_bader_electrons_with_the_hole": 0.27, "range_of_the_like_atoms'_initial-state_shifts_from_this_one_eV": [-0.11, 0.21], "correction_for_the_hole's_images_already_included_eV": 2.87}}, {"line": "N 1s", "atom": "N4", "which_is": "N in Ti(NMe2)4, bonded to 2 C and Ti", "atoms_like_it_with_itself": 2, "bond_lengths_ang": {"C": [1.45, 1.45], "Ti": [1.93]}, "height_over_the_clean_face's_outermost_heavy_atom_ang": 3.6, "doubt": "Its energy was slow to settle, probably as electrons drifted into a level that the hole pulls down. So every functional's value may include some or all of that transfer, and a measured line may be split, or lie higher. ", "binding_energy_eV": {"r²SCAN": 402.96, "HSE06": 402.99, "PBEsol": 403.08}, "shifts": [{"from": "free Ti(NMe2)4's N bonded to 2 C and Ti", "eV": {"r²SCAN": 0.13, "HSE06": 0.09, "PBEsol": 0.08}, "initial-state_part_in_r²SCAN_eV": 1.98, "final-state_part_in_r²SCAN_eV": -1.85}], "in_r²SCAN": {"bader_charge_without_and_with_the_hole_e": [-1.2, -1.18], "species'_gain_of_bader_electrons_with_the_hole": 0.45, "range_of_the_like_atoms'_initial-state_shifts_from_this_one_eV": [0.0, 0.11], "correction_for_the_hole's_images_already_included_eV": 2.85}}, {"line": "Ge 3d5/2", "atom": "Ge5", "which_is": "surface Ge bonded to 3 Ge, and to N of the species", "atoms_like_it_with_itself": 2, "bond_lengths_ang": {"Ge": [2.45, 2.49, 2.5], "species N": [2.01]}, "height_over_the_clean_face's_outermost_heavy_atom_ang": -0.6, "binding_energy_eV": {"r²SCAN": 33.95, "HSE06": 34.0, "PBEsol": 33.93}, "shifts": [{"from": "the substrate's own line", "eV": {"r²SCAN": 0.15, "HSE06": 0.18, "PBEsol": 0.1}, "initial-state_part_in_r²SCAN_eV": 0.08, "final-state_part_in_r²SCAN_eV": 0.07}], "in_r²SCAN": {"bader_charge_without_and_with_the_hole_e": [0.33, 0.11], "correction_for_the_hole's_images_already_included_eV": 2.43}}, {"line": "Ge 3d5/2", "atom": "Ge6", "which_is": "surface Ge bonded to 3 Ge, and to Ti of the species", "atoms_like_it_with_itself": 1, "bond_lengths_ang": {"Ge": [2.44, 2.46, 2.49], "species Ti": [2.82]}, "height_over_the_clean_face's_outermost_heavy_atom_ang": -0.3, "binding_energy_eV": {"r²SCAN": 33.22, "HSE06": 33.27, "PBEsol": 33.3}, "shifts": [{"from": "the substrate's own line", "eV": {"r²SCAN": -0.58, "HSE06": -0.55, "PBEsol": -0.53}, "initial-state_part_in_r²SCAN_eV": -0.53, "final-state_part_in_r²SCAN_eV": -0.05}], "in_r²SCAN": {"bader_charge_without_and_with_the_hole_e": [-0.25, -0.51], "correction_for_the_hole's_images_already_included_eV": 2.46}}], "agreement_of_the_functionals": {"shifts_whose_sign_they_agree_on": 3, "shifts_whose_sign_they_disagree_on": 0, "other_shifts_within_0.1_eV_of_zero_in_one_or_more": 3, "their_mean_span": "0.08 eV, or 26% of the shifts' mean size"}, "clean_face's_top_atoms'_binding_energies_in_r²SCAN_eV": ["Ge bonded to 3 Ge, 0.0 Å deep: 33.29", "Ge bonded to 4 Ge, 1.6 Å deep: 33.65", "Ge bonded to 3 Ge, 0.8 Å deep: 33.86"], "structure": {"about": "In Å, with z along the outward normal. The atoms with lines are numbered, and the rest of the species and the slab's nearest atoms follow.", "cell_ang": [[11.313, 0.0, 0.0], [0.0, 11.313, 0.0], [0.0, 0.0, 26.0]], "atoms": ["Ti1 0.00 0.00 0.00", "N2 -2.14 0.44 -0.56", "C3 -0.24 -2.94 0.83", "N4 -0.23 1.02 1.62", "Ge5 -2.26 0.14 -2.54", "Ge6 -0.49 -1.59 -2.27", "C -0.08 2.47 1.66", "C -0.75 0.55 2.89", "H -1.00 2.95 2.00", "H 0.72 2.74 2.37", "H 0.17 2.87 0.68", "H -0.06 0.79 3.71", "H -0.92 -0.52 2.87", "H -1.70 1.05 3.12", "C -2.70 1.74 -0.15", "C -2.92 -0.61 0.13", "H -2.71 1.83 0.94", "H -2.10 2.56 -0.56", "H -3.73 1.84 -0.52", "H -2.74 -0.58 1.21", "H -2.65 -1.60 -0.25", "H -3.99 -0.47 -0.05", "C 2.74 1.50 0.22", "N 2.06 0.51 -0.64", "C 2.91 -0.69 -0.71", "H 3.78 1.63 -0.11", "H 2.76 1.16 1.27", "H 2.24 2.46 0.17", "H 2.41 -1.49 -1.27", "H 3.86 -0.45 -1.22", "H 3.15 -1.06 0.29", "N 0.31 -1.60 0.98", "C 1.31 -1.61 2.04", "H -1.04 -2.96 0.10", "H 0.54 -3.64 0.49", "H -0.62 -3.30 1.79", "H 1.74 -0.62 2.19", "H 0.86 -1.94 2.99", "H 2.11 -2.32 1.81", "Ge 1.94 1.31 -2.50", "Ge 1.16 -0.62 -3.79", "Ge -1.39 2.14 -3.66", "Ge -1.52 -3.41 -3.58", "Ge -4.36 -0.84 -3.48", "Ge 0.23 3.12 -2.05", "Ge -5.36 -2.58 -1.95", "Ge 5.08 4.00 -1.95", "Ge 4.07 2.25 -3.47", "Ge -2.99 -2.09 -5.11", "Ge -0.17 0.75 -5.27", "Ge -7.06 -3.50 -3.56"]}, "run_times": ["the ground state of a slab in VASP, in PBEsol and then r²SCAN, with its answer to a field (109 atoms): 1,865 s on 16 vCPUs (AMD EPYC).", "the ground state of a slab in VASP, in PBEsol and then r²SCAN and then HSE06 (109 atoms): 3,108 s on 16 vCPUs (AMD EPYC).", "a core hole of a slab in VASP, in PBEsol and then r²SCAN, 6 runs (109 atoms): 624 to 1,115 s each on 16 vCPUs (AMD EPYC, Intel Xeon).", "a core hole of a slab in VASP, in PBEsol and then r²SCAN and then HSE06, 6 runs (109 atoms): 2,011 to 3,489 s each on 16 vCPUs (AMD EPYC)."]}